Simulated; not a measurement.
{"formula": "CoPt2Al4", "space_group": "R-3m", "property": "relaxed structure and formation energy", "method": {"name": "r²SCAN", "program": "dft", "known_error": "On magnetic metals in our tests, it missed measured formation enthalpies by 0.08 eV per atom and volumes by 2% on average. Its competing phases and elements may have used one too. Put on one zero, their energies agreed within 0.13 meV per atom in nine of ten, but about one magnetic run in fifty ended in another state."}, "notes": ["A learned potential took the relaxation's first steps, and DFT finished it. No distortion of lower symmetry was looked for, except any that an order of spins or orbitals brings, so the crystal may be unstable against one.", "The values with spin–orbit coupling rest on a further run, with no atom moved and the spins started along c. All the others leave it out.", "The hull is built from a list of measured and predicted phases of these elements, in the same method. Most of those were relaxed by a learned potential and then loosely by DFT, which in a few left the potential's cell as it was.", "In our tests the cohesive energies of 22 transition metals missed by 0.4 eV per atom on average, and a compound carries its elements' errors in proportion.", "The states at the Fermi level are averaged over about 0.1 eV.", "A label such as Al1 counts that element's sites, in the structure's order.", "The formation energy is relative to ferromagnetic fcc Co (lower in r²SCAN than its usual form), fcc Pt and fcc Al.", "Our list of phases has no other structure of this formula, so none was compared.", "r²SCAN puts the magnetic metals Cr, Fe and Co too low in energy beside many of their compounds, so one that has been made can seem unstable, most of all where that element is among its competing phases. In our tests, the formation energies of CoSb, Co₂P, Zr₂Co, HfCo₂, FeGe, FeSi and Cr₃Si lay about 0.1 to 0.2 eV per atom above measured ones, but those of Pt's alloys with Cr or Fe (CrPt₃, FePt, FePt₃ and Fe₃Pt) lay about as far below.", "A non-collinear magnetic order, of which none was calculated, may be lower."], "caution": "Some of these results are doubtful; see the notes after them.", "values": {"formation_energy_eV_per_atom": -0.926, "energy_above_hull_meV_per_atom": 1, "cohesive_energy_eV_per_atom": 5.28, "band_gap_eV": 0.0, "states_at_fermi_level_per_eV_per_atom": 0.18, "unenhanced_sommerfeld_coefficient_mJ_per_K2_per_mol_of_atoms": 0.42, "density_g_per_cm3": 9.02, "volume_Å3_per_atom": 14.65, "magnetic_order": "antiferromagnetic", "kind_of_order_is_decided_in_this_method": true, "net_moment_μB_per_formula_unit": 0.0, "formation_energy_with_spin_orbit_eV_per_atom": -0.92, "band_gap_with_spin_orbit_eV": 0.0, "states_at_fermi_level_with_spin_orbit_per_eV_per_atom": 0.19, "dimensions_of_bonding": 3, "is_polar": false, "nearest_neighbours_Å": {"Pt–Al": 2.53, "Co–Al": 2.58}, "neighbours": {"Co": "8 Al (6 at 2.58 and 2 at 2.59 Å) and 6 Pt at 2.93 Å", "Pt": "8 Al (4 at 2.53, 1 at 2.56 and 3 at 2.59 Å) and 3 Co at 2.93 Å", "Al1": "4 Pt (1 at 2.53 and 3 at 2.59 Å), 1 Co at 2.59 Å and 6 Al (3 at 2.90 and 3 at 2.94 Å)", "Al2": "4 Pt (3 at 2.53 and 1 at 2.56 Å), 3 Co at 2.58 Å and 6 Al (3 at 2.94 and 3 at 3.01 Å)"}, "lowest_mixture_of_other_formulas": [{"formula": "Pt2Al3", "space_group": "P-3m1", "share_of_atoms": 0.714, "formation_energy_eV_per_atom": -1.083, "structure_is_from": "the Materials Project"}, {"formula": "CoAl", "space_group": "Pm-3m", "share_of_atoms": 0.286, "formation_energy_eV_per_atom": -0.537, "structure_is_from": "the Materials Project"}], "energy_above_that_mixture_meV_per_atom": 1}, "structure": {"cell": {"a": 4.179, "c": 20.332}, "sites": [["Co", "3a", 0, 0, 0], ["Pt", "6c", 0, 0, 0.2519], ["Al", "6c", 0, 0, 0.1273], ["Al", "6c", 0, 0, 0.3778]], "relaxed_in": "r²SCAN", "before_relaxation": {"source": "a calculated one from the Alexandria database", "space_group": "R-3m", "cell": {"a": 4.202, "c": 20.446}, "sites": [["Co", "3a", 0, 0, 0], ["Pt", "6c", 0, 0, 0.2517], ["Al", "6c", 0, 0, 0.1273], ["Al", "6c", 0, 0, 0.3775]]}}, "notes_on_the_results": {"notes": ["The relaxed crystal is itself among the listed phases, one from Alexandria.", "Only some starts reach its moments, and DFT often gives such a metal moments that the real one lacks, so this one's may not be real."]}, "run_times": {"relaxation_and_ground_state": ["The learned potential PET-OMat, first guess at the structure, which DFT may not use (7 atoms): 12 s on 4 vCPUs (Intel Xeon).", "r²SCAN single point, 9 runs: from 7 s (7 atoms, 338 k-points, light settings) to 17 s (14 atoms, 169 k-points, spin-polarised, light settings) on 4 vCPUs (AMD EPYC), summing to 88 s.", "r²SCAN single point, 3 runs (14 atoms, spin-polarised): from 13 s (196 k-points, light settings) to 20 s (432 k-points) on 16 vCPUs (AMD EPYC), summing to 48 s.", "r²SCAN relaxation, 2 runs (7 atoms, 392 k-points): 11 s (4 steps) and 13 s (6 steps) on 4 vCPUs (AMD EPYC).", "r²SCAN relaxation, 2 runs: 6 s (7 atoms, 864 k-points, 4 steps) and 19 s (14 atoms, 200 k-points, spin-polarised, 5 steps) on 16 vCPUs (AMD EPYC).", "r²SCAN single point with band energies (14 atoms, 432 k-points, bands at 282 k-points, spin-polarised): 38 s on 16 vCPUs (AMD EPYC).", "r²SCAN single point with density of states (14 atoms, 96 k-points, 768-point k-mesh for the density of states, spin-polarised): 24 s on 16 vCPUs (AMD EPYC).", "r²SCAN+SOC single point with density of states (14 atoms, 96 k-points, 768-point k-mesh for the density of states): 4.9 min on 16 vCPUs (AMD EPYC).", "Together these used 2.0 vCPU-hours."]}}